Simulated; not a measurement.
{"material": "amorphous SiO₂/largely crystalline HfO₂ with an oxide layer of 75% Tm and 25% C", "family": "dipole layers between amorphous silica and largely crystalline hafnia", "design": {"dopant": "Tm", "codopant": "C", "share": 25}, "added_cations_1e14_per_cm2": {"C": 1.81, "Tm": 5.44}, "method": "Learned potentials made this structure. NEP89 quenched the two films, and PET-MAD relaxed them, and then, with every mass set to 25 u, melted the middle of the stack at 5000 K, held it at 3200 K for 4.5 ps, cooled it to 1400 K in 9 ps and then to 100 K, and relaxed it. r²SCAN in our DFT code at 500 eV (PAW, Γ point, dipole correction) then relaxed it for up to 12 steps, towards 0.12 eV/Å. Atoms tagged 0 stayed where the potentials put them, and those tagged 2 moved as one body. The undoped stacks' and crystalline oxides' values were calculated beforehand in our DFT code, with the same PAW files. A threshold shift is the vacuum step of a blank, which is the same stack with a layer of HfO₂, less this stack's. The learned potential is poor for open 4f shells, so it melted Lu in place of Tm, and only the DFT relaxation tells the two apart. There Tm is trivalent, with its 4f electrons held in the core, so their levels are left out of the gap. In trials with C alone, no chain of bonds joined the silica to the hafnia in 12 of 16 cells. The shift of such a cell is that of two separate faces with the oxide between them, and not of a bonded gate stack. About half of the carbon was free CO₂.", "check_against_measurements": "This method missed its check: for six elements, differences between mean shifts were 0.32 V off, where 0.25 was allowed and predicting no change gives 0.44. That supports a large change's direction, and not its size. The other quantities are unchecked. No measured shift was compared for C. No measured shift was compared for Tm.", "limits": "There is no silicon channel, gate metal or fixed charge, and the layer was put at the interface by hand. The potentials have no explicit long-range electrostatics. PET-MAD's energies favour large dipoles more than r²SCAN's do, so it probably exaggerates differences between layers. The slab's free faces can set its gap. The melt's height is fixed by an assumed volume for each oxide, which the added thickness mostly repeats.", "note": "This is one small glass. Its step scatters from glass to glass by 0.6 to 1.2 V, depending on the layer, so only the mean of many is a prediction. A state's shares are as our DFT code divides it among the atoms, and another division would give other shares.", "caution": "Some of these results are doubtful; see the notes after them.", "zero_of_the_shifts": "The blank only adds HfO₂ to HfO₂, which should shift nothing, yet its vacuum step lies 0.26 ± 0.05 V from that of the stack with no layer, for an unknown cause. So the zero of these shifts is unsure by about that much, and those from the blank were mostly more negative than the measured ones.", "threshold_shift_of_all_cells_V": {"mean": -0.318, "standard_error": 0.092, "cells": 124, "mean_from_the_stack_with_no_layer": -0.047}, "r2SCAN": {"vacuum_step_hafnia_less_silica_eV": -1.936, "slab_gap_eV": 3.964, "highest_filled_state_shares": {"Si": 0.0, "O": 0.94, "Hf": 0.01, "Tm": 0.03, "C": 0.02}, "lowest_empty_state_shares": {"Si": 0.0, "O": 0.39, "Hf": 0.61, "Tm": 0.0, "C": 0.0}, "threshold_shift_V": -0.086, "largest_force_left_eV_per_angstrom": 0.581, "dopants": {"C": {"effective_coordination_number": 2.96, "oxygen_bond_angstrom": 1.284, "share_of_its_oxygens_on_Si": 0.0, "share_of_its_oxygens_on_Hf": 0.5}, "Tm": {"effective_coordination_number": 5.16, "oxygen_bond_angstrom": 2.209, "share_of_its_oxygens_on_Si": 0.42, "share_of_its_oxygens_on_Hf": 0.5}}, "Si_O_Si_bridges": 42, "oxygens_on_one_Si": 12, "O_O_bonds": 0}, "structure_from_the_learned_potentials": {"cell_angstrom": [10.5, 10.5, 30.0], "elements": "Si O Si O Si O Si Si O O O Si O Si O O O Si O O O O Si O Si O O O O Si O O O O O O Si Si Si Si Si O O O O O Si O O O O O O O O O Si O O O Si Si O O O Si O Si O O Si Si O O Hf Hf O O Hf O Hf O O O O Hf Hf O Hf O Hf O O Hf O O O O O Hf O Hf O O O O Hf O O O O Hf O O Hf O O Hf Hf O O Hf O Hf Hf O Hf O O O Hf O O O Hf O O O O O O Hf Hf O O O O Tm O C O O Tm O Tm O O Tm Tm Tm O C O O O", "tags": "010100001111110111111101100110010010111010000111100000100001010011010010121221122121122112221112211121211111221211112211122212121221221222121222111111111111111111111", "positions_angstrom": [[3.743, 9.258, 7.55], [0.76, 3.326, 13.222], [0.996, 9.025, 6.708], [4.671, 0.96, 10.948], [5.669, 6.847, 7.716], [3.729, 0.395, 7.763], [1.188, 6.043, 6.389], [9.689, 3.949, 6.157], [10.043, 8.904, 12.427], [1.004, 6.42, 19.097], [8.571, 0.648, 10.848], [8.591, 0.312, 9.265], [1.403, 7.27, 10.365], [10.338, 1.074, 19.529], [6.398, 7.084, 9.141], [8.662, 7.239, 13.983], [6.591, 0.82, 12.71], [3.584, 8.722, 13.565], [0.441, 0.813, 12.892], [8.382, 9.119, 9.101], [5.149, 7.751, 17.026], [2.21, 2.595, 15.584], [3.985, 4.706, 6.51], [9.799, 2.321, 15.05], [5.005, 0.5, 12.474], [5.349, 4.508, 5.584], [6.988, 3.467, 7.418], [8.732, 2.397, 12.662], [2.105, 9.336, 13.159], [10.188, 5.199, 8.823], [9.614, 4.097, 7.784], [9.481, 1.356, 20.902], [8.946, 6.193, 9.107], [3.477, 3.138, 6.748], [4.102, 3.484, 11.219], [4.702, 2.614, 8.83], [7.618, 1.659, 11.746], [9.174, 7.52, 12.507], [5.051, 2.49, 10.427], [4.295, 1.884, 7.446], [10.141, 2.158, 13.453], [2.595, 9.152, 6.4], [4.532, 5.652, 7.76], [8.241, 4.316, 5.452], [0.747, 9.041, 8.319], [6.646, 2.671, 10.897], [0.932, 5.958, 11.212], [8.101, 7.562, 11.236], [10.209, 6.309, 12.176], [8.18, 1.117, 6.414], [0.695, 7.567, 6.041], [9.844, 1.242, 8.423], [0.072, 10.287, 6.22], [0.232, 5.026, 5.571], [1.37, 9.833, 10.724], [2.716, 5.594, 5.985], [6.854, 4.629, 6.266], [5.634, 1.477, 6.633], [7.288, 1.22, 8.824], [1.781, 4.645, 20.61], [9.772, 1.103, 6.772], [0.831, 9.845, 12.282], [5.046, 8.304, 7.213], [3.22, 8.6, 8.943], [4.727, 9.427, 12.659], [7.973, 7.504, 9.61], [6.85, 6.189, 6.776], [1.705, 8.679, 9.604], [0.929, 5.877, 8.0], [10.278, 2.436, 5.973], [2.796, 5.907, 13.622], [7.044, 1.832, 7.328], [6.689, 9.76, 18.77], [3.051, 3.042, 22.535], [2.91, 10.043, 20.425], [1.802, 6.534, 24.122], [5.905, 4.788, 24.546], [6.84, 8.29, 20.747], [10.471, 8.158, 19.007], [0.655, 4.785, 24.548], [1.802, 3.036, 24.122], [6.974, 1.503, 16.978], [8.3, 3.036, 22.536], [7.23, 8.346, 16.509], [8.979, 6.916, 18.649], [9.714, 8.284, 23.018], [7.052, 3.036, 24.122], [2.075, 2.958, 18.798], [5.644, 4.74, 18.975], [0.658, 8.285, 24.542], [4.464, 8.288, 23.017], [5.579, 10.038, 22.732], [9.892, 2.45, 18.677], [3.277, 3.211, 17.175], [4.316, 4.804, 20.735], [0.657, 1.287, 24.545], [8.299, 6.539, 22.535], [7.001, 1.38, 20.112], [1.062, 10.008, 15.932], [2.585, 6.629, 20.462], [3.098, 4.79, 24.494], [7.974, 6.569, 20.374], [0.328, 6.533, 22.732], [4.463, 4.828, 17.253], [3.552, 4.585, 14.121], [9.588, 10.211, 18.994], [7.915, 10.005, 20.369], [6.44, 6.55, 19.003], [0.33, 3.037, 22.732], [3.048, 10.036, 22.534], [3.725, 6.811, 18.885], [9.715, 4.784, 23.019], [6.593, 6.278, 16.115], [6.949, 4.742, 20.766], [8.091, 3.164, 20.329], [1.767, 4.807, 17.179], [8.349, 1.29, 24.493], [1.801, 10.035, 24.119], [5.335, 8.264, 19.212], [9.549, 4.676, 20.501], [3.963, 1.265, 20.965], [9.715, 1.287, 23.018], [5.906, 1.286, 24.547], [7.05, 6.537, 24.121], [5.7, 1.026, 18.31], [3.099, 8.286, 24.492], [3.236, 3.098, 20.449], [3.099, 1.288, 24.487], [4.118, 8.28, 20.92], [8.346, 4.788, 24.49], [4.464, 4.788, 23.018], [4.698, 2.839, 18.97], [8.35, 8.287, 24.494], [8.299, 10.038, 22.536], [0.619, 4.465, 18.978], [5.578, 3.037, 22.733], [3.049, 6.537, 22.535], [5.907, 8.289, 24.545], [1.364, 0.739, 19.844], [0.326, 10.036, 22.732], [3.705, 9.017, 15.13], [4.467, 1.286, 23.016], [7.053, 10.037, 24.123], [5.578, 6.539, 22.731], [9.515, 4.771, 16.443], [1.791, 8.482, 17.418], [0.41, 4.775, 10.211], [0.76, 4.236, 15.287], [4.155, 9.968, 18.886], [0.88, 9.001, 16.632], [10.205, 8.433, 16.789], [9.397, 8.273, 20.814], [2.99, 0.513, 15.395], [3.968, 1.273, 13.512], [2.929, 3.094, 12.846], [1.78, 6.253, 14.856], [1.592, 8.453, 20.365], [8.577, 2.785, 16.803], [3.169, 6.637, 16.792], [8.74, 6.826, 16.022], [2.123, 5.429, 12.181], [6.326, 7.462, 16.519], [7.359, 3.748, 18.489], [4.14, 1.357, 16.921], [3.731, 7.154, 13.252]]}, "structure_after_r2SCAN": {"cell_angstrom": [10.5, 10.5, 30.0], "elements": "Si O Si O Si O Si Si O O O Si O Si O O O Si O O O O Si O Si O O O O Si O O O O O O Si Si Si Si Si O O O O O Si O O O O O O O O O Si O O O Si Si O O O Si O Si O O Si Si O O Hf Hf O O Hf O Hf O O O O Hf Hf O Hf O Hf O O Hf O O O O O Hf O Hf O O O O Hf O O O O Hf O O Hf O O Hf Hf O O Hf O Hf Hf O Hf O O O Hf O O O Hf O O O O O O Hf Hf O O O O Tm O C O O Tm O Tm O O Tm Tm Tm O C O O O", "tags": "010100001111110111111101100110010010111010000111100000100001010011010010121221122121122112221112211121211111221211112211122212121221221222121222111111111111111111111", "positions_angstrom": [[3.743, 9.258, 7.55], [0.861, 3.47, 12.934], [0.996, 9.025, 6.708], [4.77, 1.001, 10.989], [5.669, 6.847, 7.716], [3.729, 0.395, 7.763], [1.188, 6.043, 6.389], [9.689, 3.949, 6.157], [10.182, 8.923, 12.391], [1.214, 6.868, 18.484], [8.582, 0.632, 10.827], [8.592, 0.304, 9.242], [1.367, 7.313, 10.319], [10.458, 1.486, 19.228], [6.398, 7.084, 9.141], [8.761, 7.274, 13.898], [6.716, 1.009, 12.731], [3.586, 8.861, 13.528], [0.413, 0.938, 12.76], [8.378, 9.125, 9.048], [5.382, 8.108, 16.693], [2.283, 2.793, 15.259], [3.985, 4.706, 6.51], [9.852, 2.698, 14.786], [5.138, 0.648, 12.538], [5.349, 4.508, 5.584], [6.988, 3.467, 7.418], [8.83, 2.612, 12.409], [2.23, 9.656, 13.07], [10.188, 5.199, 8.823], [9.614, 4.097, 7.784], [9.534, 1.738, 20.554], [8.946, 6.193, 9.107], [3.477, 3.138, 6.748], [4.23, 3.549, 11.216], [4.702, 2.614, 8.83], [7.696, 1.755, 11.648], [9.274, 7.559, 12.432], [5.121, 2.522, 10.403], [4.295, 1.884, 7.446], [10.212, 2.359, 13.214], [2.595, 9.152, 6.4], [4.532, 5.652, 7.76], [8.241, 4.316, 5.452], [0.747, 9.041, 8.319], [6.717, 2.731, 10.785], [0.957, 5.965, 11.121], [8.177, 7.621, 11.198], [10.258, 6.299, 12.114], [8.18, 1.117, 6.414], [0.695, 7.567, 6.041], [9.844, 1.242, 8.423], [0.072, 10.287, 6.22], [0.232, 5.026, 5.571], [1.404, 9.905, 10.663], [2.716, 5.594, 5.985], [6.854, 4.629, 6.266], [5.634, 1.477, 6.633], [7.288, 1.22, 8.824], [1.8, 5.041, 20.095], [9.772, 1.103, 6.772], [0.872, 9.975, 12.213], [5.046, 8.304, 7.213], [3.22, 8.6, 8.943], [4.882, 9.595, 12.896], [7.984, 7.516, 9.585], [6.85, 6.189, 6.776], [1.71, 8.713, 9.587], [0.929, 5.877, 8.0], [10.278, 2.436, 5.973], [2.766, 6.138, 13.403], [7.044, 1.832, 7.328], [6.824, 10.134, 18.403], [3.1, 3.433, 22.148], [2.999, 10.409, 20.046], [1.851, 6.925, 23.734], [5.954, 5.179, 24.158], [6.94, 8.688, 20.403], [10.62, 8.586, 18.709], [0.704, 5.176, 24.16], [1.852, 3.427, 23.734], [7.04, 1.817, 16.686], [8.349, 3.426, 22.148], [7.448, 8.689, 16.124], [9.12, 7.291, 18.306], [9.763, 8.675, 22.63], [7.101, 3.427, 23.734], [2.151, 3.346, 18.283], [5.75, 5.108, 18.643], [0.707, 8.676, 24.154], [4.514, 8.679, 22.63], [5.628, 10.429, 22.344], [9.987, 2.835, 18.38], [3.464, 3.578, 16.745], [4.312, 5.205, 20.34], [0.706, 1.677, 24.157], [8.348, 6.93, 22.147], [7.08, 1.77, 19.773], [0.863, 10.584, 15.532], [2.682, 6.948, 20.042], [3.147, 5.18, 24.106], [8.095, 6.911, 20.023], [0.377, 6.924, 22.344], [4.641, 5.22, 16.879], [3.493, 4.885, 14.128], [9.746, 10.62, 18.666], [8.016, 10.38, 20.009], [6.545, 6.914, 18.708], [0.379, 3.427, 22.344], [3.098, 10.426, 22.146], [3.828, 7.259, 18.474], [9.764, 5.175, 22.631], [6.86, 6.564, 15.992], [6.972, 5.073, 20.412], [8.201, 3.567, 19.984], [2.032, 5.178, 16.693], [8.398, 1.681, 24.106], [1.85, 10.426, 23.731], [5.476, 8.645, 18.872], [9.561, 5.151, 20.197], [4.04, 1.649, 20.563], [9.764, 1.678, 22.63], [5.956, 1.677, 24.159], [7.1, 6.928, 23.733], [5.78, 1.386, 18.043], [3.148, 8.677, 24.104], [3.22, 3.468, 20.022], [3.148, 1.679, 24.099], [4.212, 8.668, 20.543], [8.395, 5.178, 24.102], [4.514, 5.178, 22.631], [4.745, 3.251, 18.6], [8.399, 8.678, 24.106], [8.348, 10.429, 22.148], [0.717, 4.902, 18.307], [5.628, 3.428, 22.345], [3.099, 6.928, 22.147], [5.957, 8.68, 24.157], [1.484, 1.255, 19.636], [0.375, 10.426, 22.344], [3.462, 8.951, 15.138], [4.516, 1.677, 22.628], [7.102, 10.428, 23.735], [5.627, 6.929, 22.343], [9.893, 4.987, 16.566], [1.625, 9.623, 17.42], [0.432, 4.748, 10.18], [0.864, 4.476, 14.966], [4.28, 10.336, 18.526], [0.773, 9.719, 16.425], [10.298, 8.85, 16.494], [9.478, 8.67, 20.462], [3.006, 0.693, 15.3], [4.108, 1.468, 13.526], [3.038, 3.255, 12.84], [1.628, 6.568, 14.456], [1.683, 8.786, 20.077], [8.649, 3.061, 16.554], [3.418, 6.947, 16.406], [8.978, 7.121, 15.957], [2.251, 5.498, 11.985], [6.567, 7.794, 16.236], [7.453, 4.114, 18.131], [4.268, 1.703, 16.612], [3.748, 7.347, 13.021]]}, "notes_on_the_results": {"known_limit": "Where our DFT code holds a lanthanide's 4f shell in the core, it uses pslibrary's PAW files with an added f projector. That projector was set by agreement with VASP, so a repeat in VASP isn't wholly independent. "}, "run_times": ["melt and quench of 2 cells with the learned potential PET-MAD, 64 runs (165 atoms): 2,733 to 6,020 s each on 4 vCPUs (AMD EPYC).", "r²SCAN relaxation in our DFT code, 126 runs (165 atoms): 150 to 1,183 s each on 16 vCPUs (AMD EPYC, Intel Xeon).", "HSE06 single point in our DFT code, 4 runs (165 atoms): 540 to 1,807 s each on 16 vCPUs (AMD EPYC, Intel Xeon)."]}